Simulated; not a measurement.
{"formula": "Sr2PdBi2", "space_group": "C2/m", "property": "relaxed structure and formation energy", "method": {"name": "r²SCAN+rVV10", "program": "our DFT code"}, "notes": ["A learned potential took the relaxation's first steps, and DFT finished it. No distortion of lower symmetry was looked for, except any that an order of spins or orbitals brings, so the crystal may be unstable against one.", "The values with spin–orbit coupling rest on a further run, with no atom moved. All the others leave it out. In our tests on six compounds, our DFT code and VASP differed by 0.01 eV per atom on average in the coupling's effect on the formation energy.", "The hull is built from a list of measured and predicted phases of these elements, in the same method. Most of those were relaxed by a learned potential and then loosely by DFT, which in a few left the potential's cell as it was.", "In our tests the cohesive energies of 22 transition metals missed by 0.4 eV per atom on average, and a compound carries its elements' errors in proportion.", "Without spin–orbit coupling, which lowers free atoms of Tl, Pb, Bi and Po, the cohesive energy is too high.", "The states at the Fermi level are averaged over about 0.1 eV.", "A label such as Sr1 counts that element's sites, in the structure's order.", "The formation energy is relative to fcc Sr (ferromagnetic in r²SCAN+rVV10, unlike the real metal; the moments lower that metal by about 8 meV per Sr atom), fcc Pd (ferromagnetic in r²SCAN+rVV10, unlike the real metal; the moments lower that metal by about 10 meV per Pd atom) and rhombohedral Bi.", "Our list of phases has no other structure of this formula, so none was compared."], "values": {"formation_energy_eV_per_atom": -0.868, "energy_above_hull_meV_per_atom": 41, "cohesive_energy_eV_per_atom": 3.55, "band_gap_eV": 0.0, "states_at_fermi_level_per_eV_per_atom": 0.56, "unenhanced_sommerfeld_coefficient_mJ_per_K2_per_mol_of_atoms": 1.33, "density_g_per_cm3": 7.67, "volume_Å3_per_atom": 30.29, "magnetic_order": "none", "formation_energy_with_spin_orbit_eV_per_atom": -0.854, "band_gap_with_spin_orbit_eV": 0.0, "states_at_fermi_level_with_spin_orbit_per_eV_per_atom": 0.57, "dimensions_of_bonding": 3, "is_polar": false, "nearest_neighbours_Å": {"Pd–Bi": 2.78, "Sr–Bi": 3.39}, "neighbours": {"Sr1": "7 Bi at 3.39 to 3.66 Å, 4 Pd (2 at 3.44, 1 at 3.47 and 1 at 3.68 Å) and 4 Sr (1 at 3.97, 1 at 4.07 and 2 at 4.25 Å)", "Sr2": "6 Bi at 3.44 to 3.58 Å, 2 Pd at 3.52 Å and 4 Sr (1 at 3.85, 1 at 4.07 and 2 at 4.25 Å)", "Pd": "4 Bi (2 at 2.78, 1 at 2.82 and 1 at 2.96 Å) and 6 Sr at 3.44 to 3.68 Å", "Bi1": "3 Pd (2 at 2.78 and 1 at 2.96 Å), 1 Bi at 3.33 Å and 6 Sr at 3.40 to 3.66 Å", "Bi2": "1 Pd at 2.82 Å, 7 Sr at 3.39 to 3.58 Å and 1 Bi at 3.40 Å"}, "lowest_mixture_of_other_formulas": [{"formula": "SrPdBi", "space_group": "Pnma", "share_of_atoms": 0.514, "formation_energy_eV_per_atom": -0.833, "structure_is_by_analogy": true}, {"formula": "Sr11Bi10", "space_group": "I4/mmm", "share_of_atoms": 0.4, "formation_energy_eV_per_atom": -1.06, "structure_is_from": "the Materials Project"}, {"formula": "Sr2Pd3Bi4", "space_group": "I4/mmm", "share_of_atoms": 0.086, "formation_energy_eV_per_atom": -0.66, "structure_is_by_analogy": true}], "energy_above_that_mixture_meV_per_atom": 41}, "structure": {"cell": {"a": 11.847, "b": 4.802, "c": 12.067, "beta": 118.08}, "sites": [["Sr", "4i", 0.0061, 0, 0.3385], ["Sr", "4i", 0.1802, 0, 0.1172], ["Pd", "4i", 0.2835, 0, 0.6551], ["Bi", "4i", 0.3418, 0, 0.4422], ["Bi", "4i", 0.4761, 0, 0.1284]], "relaxed_in": "r²SCAN+rVV10", "before_relaxation": {"source": "a calculated one from the Alexandria database", "space_group": "C2/m", "cell": {"a": 11.994, "b": 4.857, "c": 12.213, "beta": 117.71}, "sites": [["Sr", "4i", 0.0065, 0, 0.3376], ["Sr", "4i", 0.1819, 0, 0.1192], ["Pd", "4i", 0.2828, 0, 0.6594], ["Bi", "4i", 0.3408, 0, 0.4445], ["Bi", "4i", 0.4769, 0, 0.1267]]}}, "notes_on_the_results": {"notes": ["No lower state came from starting with parallel or opposed spins."], "on_the_method": {"known_error": "On compounds with a large volume per atom in our tests, it missed measured formation enthalpies by 0.06 eV per atom and volumes by 1.7% on average. Its competing phases and elements may have used any of our builds. Put on one zero, their energies agreed within 0.13 meV per atom in nine of ten, but about one magnetic run in fifty ended in another state."}}, "run_times": {"relaxation_and_ground_state": ["The learned potential PET-MAD, first guess at the structure, which DFT may not use (10 atoms): 11 s on 4 vCPUs (AMD EPYC).", "Our DFT code, r²SCAN+rVV10 single point, 2 runs (10 atoms): 18 s (120 k-points, light settings) and 30 s (40 k-points, spin-polarised) on 4 vCPUs (AMD EPYC).", "Our DFT code, r²SCAN+rVV10 single point, 9 runs: from 7 s (10 atoms, 128 k-points, light settings) to 38 s (20 atoms, 60 k-points, spin-polarised, light settings) on 16 vCPUs (AMD EPYC), summing to 3.0 min.", "Our DFT code, r²SCAN+rVV10 relaxation (10 atoms, 128 k-points, 8 steps): 21 s on 16 vCPUs (AMD EPYC).", "Our DFT code, r²SCAN+rVV10 single point with band energies (10 atoms, 192 k-points, bands at 241 k-points): 29 s on 16 vCPUs (AMD EPYC).", "Our DFT code, r²SCAN+rVV10 single point with density of states (10 atoms, 64 k-points, 512-point k-mesh for the density of states): 15 s on 16 vCPUs (AMD EPYC).", "Our DFT code, r²SCAN+rVV10+SOC single point with density of states (10 atoms, 64 k-points, 512-point k-mesh for the density of states): 46 s on 16 vCPUs (AMD EPYC).", "Together these used 81 vCPU-minutes."]}}